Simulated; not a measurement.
{"formula": "Y4Ga2O9", "space_group": "P2_1/c", "property": "point defect", "of": {"defect": "Y on Ga's site", "site": ["Ga", "4e", 0.0851, 0.6729, 0.3914]}, "method": {"name": "HSE06 supercell at one k-point, with the atoms held where r²SCAN left them after a search in PBEsol, and corrected for its size", "program": "VASP 6.6.1, with our DFT code for the band gap and the permittivities, and pydefect 0.10.1 for the correction", "known_error": "This sort of defect wasn't checked systematically, but donors' levels deeper than 0.1 eV were 0.3 eV from measured ones on average, and anion vacancies' 0.5 eV; it binds localised holes less deeply than our study in r²SCAN, by up to 2 eV in the widest gaps."}, "notes": ["An electron that might trap itself beside it wasn't sought. This Y has its usual valence at a charge of 0, so at −2 the last electrons may be trapped on the host's atoms beside it. Only the nearest neighbours are listed, so longer bonds may be left out.", "The remaining notes are on the crystal's structure and ground state.", "The gap in r²SCAN is typically 20 to 30% too narrow, by our tests."], "caution": "Some of these results are doubtful; see the notes after them.", "values": {"host_band_gap_eV": 5.34, "stable_charges": null, "transition_levels": [{"charges": "+3/0", "above_valence_band_eV": null, "below_conduction_band_eV": null}, {"charges": "0/-2", "above_valence_band_eV": 4.57, "below_conduction_band_eV": 0.77}]}, "structure": {"cell": {"a": 7.359, "b": 10.535, "c": 11.307, "beta": 107.87}, "sites": [["Y", "4e", 0.0841, 0.115, 0.4095], ["Y", "4e", 0.236, 0.6183, 0.7201], ["Y", "4e", 0.2741, 0.1001, 0.7995], ["Y", "4e", 0.4079, 0.6309, 0.058], ["Ga", "4e", 0.0851, 0.6729, 0.3914], ["Ga", "4e", 0.4463, 0.1678, 0.1209], ["O", "4e", 0.0251, 0.5149, 0.3266], ["O", "4e", 0.0351, 0.2345, 0.7478], ["O", "4e", 0.1179, 0.7393, 0.5455], ["O", "4e", 0.1882, 0.0058, 0.6052], ["O", "4e", 0.3136, 0.2356, 0.9719], ["O", "4e", 0.3213, 0.7315, 0.387], ["O", "4e", 0.3342, 0.0009, 0.3915], ["O", "4e", 0.4333, -0.0018, 0.141], ["O", "4e", 0.4783, 0.2467, 0.7688]], "relaxed_in": "r²SCAN", "starting_structure": "a calculated one from the Materials Project"}, "ground_state": {"method": "r²SCAN", "program": "our DFT code", "energy_above_hull_meV_per_atom": 29, "magnetic_order": "none"}, "notes_on_the_results": {"notes": ["Charges from +4 to −2 were calculated, in a supercell of 120 atoms whose images lie 11.4 Å apart. There, at one mean-value k-point, away from Γ, VASP relaxed 25 defect structures with PBEsol, and then, with r²SCAN, the best at each charge that the defect held. A relaxation stops, often at its first step in the second functional, once it is predicted to gain under 4 meV more in the first or 8 meV in the second, and that gain is counted. One that runs out of steps may have up to 50 meV left. The size correction (after Kumagai and Oba) uses a static permittivity of 12.8 to 14.7 by axis. Of two sites it is on the one that is lowest at a charge of 0, by 0.52 eV in PBEsol. Its other charges were started only there, and on another site its levels may differ.", "VASP then ran HSE06 on seven of the defect's structures and on the perfect cell, with the atoms held. Those are the states that were stable in r²SCAN or might become so, and the hybrid hasn't tested any other charge. The valence-band top is the perfect cell's highest level, moved by r²SCAN's step from its k-point to the true top, and the gap of 5.3 eV is HSE06's by our DFT code.", "The study in r²SCAN has these doubts. The closed shell at a charge of +2 came out unstable beside a stable open one, from whose structure it wasn't started. So a lower form or spin of it may have been missed, and its energy and levels aren't settled. By this method a hole also traps itself in the perfect crystal, by 0.83 eV, so no more than the rest of its depth binds it to the defect. The hybrid ran only on its structures, so a level beside a charge of +2 isn't settled here either.", "As the Fermi level rises through the gap, the defect's charge seems to go from +3 to 0, then −2. (+3/0) isn't settled, and came out 0.92 eV above the valence-band top and 4.42 eV below the conduction-band bottom. It takes more than one electron at once (negative U), and there the charge +2 lies 0.19 eV higher and +1 lies 0.10 eV higher. (0/−2) lies 4.57 eV above the valence-band top and 0.77 eV below the conduction-band bottom. It takes more than one electron at once (negative U), and there the charge −1 lies 0.53 eV higher.", "Counting from the valence-band top, the study from r²SCAN's energies, in the same gap, has (+3/+1) unsettled at 0.71 eV; (+1/0) at 1.21 eV; (0/−2) at 4.44 eV. That study's energy at a charge of +1 isn't plain r²SCAN's, whose self-interaction tends to spread a carrier. The trapped hole's energy is taken from its orbital, as calculated in the same structure without that carrier. Not all of that study's levels are settled.", "At a charge of 0, it has 5 O at 2.12 to 2.38 Å, where Ga had 4 O at 1.82 to 1.86 Å, and lies 0.6 Å off the site, and one O atom has moved 0.8 Å towards the defect's site. At a charge of −2, it has 5 O at 2.15 to 2.32 Å, where Ga had 4 O at 1.82 to 1.86 Å, and lies 0.7 Å off the site, and 2 O atoms have moved 0.7 to 0.9 Å towards the defect's site. At a charge of +3, with one unpaired electron and 88% of the atoms' spin on two O, it has 6 O at 2.14 to 2.59 Å, where Ga had 4 O at 1.82 to 1.86 Å, and lies 1.3 Å off the site, and one O atom has moved 1.0 Å towards the defect's site, and two O have formed a bond of 1.36 Å.", "At a charge of +3, HSE06 leaves a force of 1.3 eV/Å, net of any in the perfect cell, on an atom, so that state might gain up to some tenths of an eV by relaxing. With self-interaction taken out, the study in r²SCAN traps a hole 1.21 eV from the valence-band top, at a charge of +1. Methods can differ by half an eV or more on such a carrier, even on one structure.", "In the study in r²SCAN, but for the move of the conduction-band bottom to HSE06's, the last electron at a charge of −2 is bound hardly more deeply, if at all, than one that traps itself in the perfect crystal, which gains 0.65 eV with its self-interaction avoided. So it may belong or pass to the host, and that charge may not be stable. HSE06 often makes so wide a gap too narrow, by a few tenths of an eV or, in the widest, by over 2 eV, so levels may lie further from one edge or both than is given, and one just inside the true gap may be missed."]}, "run_times": {"this_property": ["Our DFT code, r²SCAN single point (60 atoms, 12 k-points): 13 s on 16 vCPUs (Intel Xeon).", "Our DFT code, HSE06 single point with band energies (60 atoms, 6 k-points, bands at 1 k-point): 2.7 min on 32 vCPUs (Intel Xeon).", "Our DFT code, r²SCAN single point with band energies (60 atoms, 24 k-points, bands at 4 k-points): 22 s on 16 vCPUs (Intel Xeon).", "Our DFT code, r²SCAN DFPT Γ-point phonons, permittivity and Born charges with their ground state (60 atoms, 12 k-points, further k-points of its own for the field's response): 8.4 min on 16 vCPUs (Intel Xeon).", "pydefect, finite-size charge corrections, 39 runs: 2 to 4 s each on 4 vCPUs, summing to 1.7 min.", "Its runs, timed or not, include those on the perfect crystal, and the semilocal search for the defect's structures."]}}